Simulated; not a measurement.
{"formula": "Cs2TeO3", "space_group": "P321", "property": "second-order optical susceptibility", "method": {"name": "r²SCAN perturbation theory to third order, for the electrons at low frequency with the ions held, on the structure from r²SCAN+rVV10", "program": "The DFT code, with our own scripts for the figures over directions", "known_error": "In our tests on 17 crystals with gaps over 1.5 eV in r²SCAN, a main entry was typically 15% from the one measured with infrared light and at worst 3 times it, in NaNO₂, and small entries were far rougher."}, "notes": ["The response has local fields but no excitons, and keeps r²SCAN's own gap, which is about 3.9 eV on its k-mesh, though a mesh can miss the band edges.", "d is half of χ⁽²⁾, in Voigt's notation with x along a and z along c. Symmetry, and Kleinman's at low frequency, gives the entries that aren't listed, and all change sign in the inverted crystal.", "A powder's d is Kurtz and Perry's root mean square over orientations, which ignores phase matching. The largest d is a size, without its sign.", "Miller's ratio is the powder's d over the cube of the mean linear susceptibility.", "The values leave out spin–orbit coupling.", "The remaining notes are on the crystal's structure and ground state.", "The gap in r²SCAN+rVV10 is typically 20 to 30% too narrow, by our tests."], "values": {"powder_d_pm_per_V": 1.12, "largest_d_with_pump_and_harmonic_polarised_alike_pm_per_V": 1.63, "light_polarised_for_that_d": "along a", "d_pm_per_V": {"d11": 1.63}, "refractive_indices_for_light_polarised": {"across c": 1.709, "along c": 1.672}, "miller_ratio_pm_per_V": 0.169}, "structure": {"cell": {"a": 6.721, "c": 7.867}, "sites": [["Cs", "1a", 0, 0, 0], ["Cs", "1b", 0, 0, 0.5], ["Cs", "2d", "1/3", "2/3", 0.1342], ["Te", "2d", "1/3", "2/3", 0.6573], ["O", "6g", 0.14, 0.3898, 0.7653]], "relaxed_in": "r²SCAN+rVV10", "starting_structure": "a calculated one from the Materials Project"}, "ground_state": {"method": "r²SCAN+rVV10", "program": "dft", "energy_above_hull_meV_per_atom": 0, "magnetic_order": "none"}, "run_times": {"this_property": ["r²SCAN DFPT Raman tensors and χ⁽²⁾ with their ground state (12 atoms, 18 k-points, 3×3×3 k-mesh for the density and further k-points of its own for the field's response): 47 s on 16 vCPUs (AMD EPYC)."]}}